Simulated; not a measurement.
{"formula": "Ba2HgS3", "space_group": "Pnma", "property": "phonon spectrum", "method": {"name": "harmonic phonons by finite displacements in r²SCAN+rVV10", "program": "The DFT code for the forces and phonopy 4.13 for the interpolation, with our own scripts for the force constants and sums", "known_error": "In our tests of r²SCAN on insulators without moments, the highest optical frequency at Γ, without any longitudinal shift, was typically 1.3% from the measured one (91 crystals) and the entropy at 298 K 1.2% (62), with nine in ten within about 6 and 4%, but one soft polar mode was 30% too low."}, "notes": ["The force constants are from frozen waves at 8 distinct wavevectors, on a superlattice that is at least 8 Å across.", "The LO–TO splitting is from Born charges and ε∞ found by perturbation theory with r²SCAN.", "The optical frequencies at Γ are without the shift of the longitudinal modes.", "On a superlattice under 10 Å across the displacements may be off by 5% or more, since it has few of the long waves on which they rest.", "The sums over the modes are given whether or not the crystal survives to each temperature, and leave out anharmonicity and thermal expansion.", "An instability between the calculated wavevectors could be missed, as could a weak one to a uniform strain.", "The Debye temperature is that of a Debye spectrum with the same mean frequency, and can lie far from the usual one, which rests on the sound waves.", "The dispersion's lines are in the reciprocal axes of the conventional cell, and run from Γ up to the wave that doubles the primitive cell. A point with * is interpolated, which is least sure for the lowest branches, and can make a real mode imaginary. At ζ = 0 the longitudinal modes have their shift for that direction. On a superlattice under 10 Å across, a low mode with * can be off by half or more, as one was in our test of HfVGe.", "Wavevectors q are in the reciprocal axes of the conventional cell.", "The values leave out spin–orbit coupling.", "The remaining notes are on the crystal's structure and ground state.", "The gap in r²SCAN+rVV10 is typically 20 to 30% too narrow, by our tests."], "structure": {"cell": {"a": 8.92, "b": 4.35, "c": 17.266}, "sites": [["Ba", "4c", 0.076, 0.25, 0.2149], ["Ba", "4c", 0.2411, 0.25, 0.9602], ["Hg", "4c", 0.1242, 0.25, 0.6329], ["S", "4c", 0.015, 0.25, 0.404], ["S", "4c", 0.189, 0.25, 0.7778], ["S", "4c", 0.3845, 0.25, 0.5717]], "relaxed_in": "r²SCAN+rVV10", "starting_structure": "a calculated one from the Materials Project"}, "values": {"has_imaginary_modes": false, "highest_frequency_cm-1": 291, "optical_frequencies_at_gamma_cm-1": [33, 35, 36, 39, 45, 50, 51, 52, 54, 54, 56, 58, 63, 63, 63, 63, 66, 67, 70, 72, 74, 76, 79, 80, 81, 86, 89, 95, 101, 104, 111, 111, 117, 123, 134, 142, 143, 147, 147, 153, 154, 160, 160, 165, 165, 167, 169, 171, 185, 195, 203, 204, 209, 216, 221, 227, 227, 229, 229, 229, 237, 237, 245, 260, 276, 278, 285, 287, 290], "highest_longitudinal_frequency_at_gamma_cm-1": 291, "frequencies_at_zone_boundary_cm-1": {"q = (0, 0, 1/2)": [19, 19, 20, 20, 34, 34, 43, 43, 47, 47, 52, 52, 55, 55, 59, 59, 63, 63, 65, 65, 69, 69, 71, 71, 80, 80, 83, 83, 85, 85, 101, 101, 106, 106, 116, 116, 133, 133, 143, 143, 147, 147, 153, 153, 160, 160, 165, 165, 169, 169, 189, 189, 203, 203, 211, 211, 218, 218, 229, 229, 232, 232, 237, 237, 237, 237, 274, 274, 286, 286, 290, 290], "q = (1/2, 0, 0)": [34, 34, 36, 36, 42, 42, 43, 43, 50, 50, 55, 55, 55, 55, 61, 61, 64, 64, 69, 69, 69, 69, 72, 72, 72, 72, 85, 85, 90, 90, 96, 96, 99, 99, 112, 112, 129, 129, 137, 137, 149, 149, 150, 150, 161, 161, 164, 164, 166, 166, 176, 176, 211, 211, 216, 216, 221, 221, 225, 225, 229, 229, 237, 237, 257, 257, 263, 263, 286, 286, 291, 291], "q = (1/2, 0, 1/2)": [34, 34, 37, 37, 39, 39, 43, 43, 52, 52, 55, 55, 57, 57, 61, 61, 65, 65, 66, 66, 69, 69, 72, 72, 76, 76, 82, 82, 89, 89, 96, 96, 102, 102, 111, 111, 128, 128, 137, 137, 150, 150, 150, 150, 161, 161, 164, 164, 168, 168, 173, 173, 210, 210, 221, 221, 221, 221, 223, 223, 229, 229, 237, 237, 253, 253, 266, 266, 287, 287, 290, 290], "q = (1/2, 1/2, 0)": [47, 47, 47, 47, 56, 56, 56, 56, 57, 57, 57, 57, 70, 70, 70, 70, 74, 74, 74, 74, 80, 80, 80, 80, 89, 89, 89, 89, 105, 105, 105, 105, 115, 115, 115, 115, 132, 132, 132, 132, 166, 166, 166, 166, 178, 178, 178, 178, 186, 186, 186, 186, 191, 191, 191, 191, 226, 226, 226, 226, 241, 241, 241, 241, 252, 252, 252, 252, 289, 289, 289, 289], "q = (1/2, 1/2, 1/2)": [47, 47, 47, 47, 56, 56, 56, 56, 57, 57, 57, 57, 70, 70, 70, 70, 74, 74, 74, 74, 80, 80, 80, 80, 89, 89, 89, 89, 105, 105, 105, 105, 115, 115, 115, 115, 132, 132, 132, 132, 166, 166, 166, 166, 178, 178, 178, 178, 186, 186, 186, 186, 191, 191, 191, 191, 226, 226, 226, 226, 241, 241, 241, 241, 252, 252, 252, 252, 289, 289, 289, 289], "q = (0, 1/2, 1/2)": [48, 48, 51, 51, 54, 54, 54, 54, 54, 54, 59, 59, 70, 70, 72, 72, 75, 75, 76, 76, 79, 79, 80, 80, 85, 85, 92, 92, 96, 96, 106, 106, 108, 108, 122, 122, 130, 130, 134, 134, 160, 160, 165, 165, 173, 173, 181, 181, 185, 185, 187, 187, 189, 189, 200, 200, 224, 224, 227, 227, 231, 231, 246, 246, 254, 254, 267, 267, 285, 285, 288, 288], "q = (0, 1/2, 0)": [49, 49, 51, 51, 52, 52, 54, 54, 55, 55, 60, 60, 69, 69, 73, 73, 73, 73, 77, 77, 79, 79, 82, 82, 83, 83, 92, 92, 99, 99, 104, 104, 109, 109, 122, 122, 130, 130, 134, 134, 160, 160, 165, 165, 172, 172, 182, 182, 186, 186, 187, 187, 188, 188, 200, 200, 224, 224, 227, 227, 231, 231, 246, 246, 254, 254, 267, 267, 285, 285, 288, 288]}, "dispersion_cm-1": {"(ζ, 0, 0)": {"ζ = 0": [0, 0, 0, 33, 35, 36, 39, 45, 50, 51, 53, 54, 54, 56, 58, 63, 63, 63, 63, 66, 67, 69, 72, 74, 76, 79, 80, 81, 87, 89, 96, 101, 104, 111, 111, 117, 123, 141, 142, 143, 147, 147, 153, 154, 160, 160, 165, 165, 169, 171, 185, 194, 195, 204, 209, 216, 218, 221, 227, 228, 229, 229, 237, 237, 245, 260, 261, 276, 278, 287, 290, 291], "ζ = 1/4*": [20, 21, 32, 35, 38, 39, 40, 44, 47, 52, 52, 54, 57, 58, 58, 61, 62, 64, 65, 67, 67, 71, 72, 74, 76, 78, 81, 84, 84, 91, 95, 98, 103, 108, 111, 113, 125, 134, 141, 141, 147, 148, 152, 153, 160, 161, 165, 165, 169, 170, 175, 183, 205, 211, 212, 215, 219, 222, 226, 226, 229, 229, 237, 237, 251, 260, 260, 270, 283, 287, 291, 291], "ζ = 1/2": [34, 34, 36, 36, 42, 42, 43, 43, 50, 50, 55, 55, 55, 55, 61, 61, 64, 64, 69, 69, 69, 69, 72, 72, 72, 72, 85, 85, 90, 90, 96, 96, 99, 99, 112, 112, 129, 129, 137, 137, 149, 149, 150, 150, 161, 161, 164, 164, 166, 166, 176, 176, 211, 211, 216, 216, 221, 221, 225, 225, 229, 229, 237, 237, 257, 257, 263, 263, 286, 286, 291, 291]}, "(0, ζ, 0)": {"ζ = 0": [0, 0, 0, 33, 35, 36, 39, 45, 50, 51, 53, 54, 54, 57, 58, 63, 63, 63, 63, 66, 67, 69, 72, 74, 76, 79, 80, 81, 86, 89, 95, 101, 104, 111, 111, 117, 123, 134, 142, 143, 147, 151, 153, 154, 160, 165, 165, 167, 169, 171, 185, 195, 199, 203, 204, 209, 216, 221, 227, 227, 229, 229, 237, 237, 245, 261, 276, 278, 278, 285, 287, 290], "ζ = 1/4*": [36, 40, 43, 43, 44, 50, 50, 51, 55, 55, 56, 57, 67, 68, 69, 69, 70, 72, 72, 73, 77, 79, 81, 83, 85, 87, 90, 93, 94, 99, 99, 99, 100, 101, 103, 106, 124, 126, 134, 135, 160, 160, 165, 167, 168, 171, 171, 174, 176, 181, 187, 192, 198, 199, 203, 205, 214, 214, 217, 221, 228, 240, 246, 247, 254, 258, 267, 275, 278, 280, 285, 289], "ζ = 1/2": [49, 49, 51, 51, 52, 52, 54, 54, 55, 55, 60, 60, 69, 69, 73, 73, 73, 73, 77, 77, 79, 79, 82, 82, 83, 83, 92, 92, 99, 99, 104, 104, 109, 109, 122, 122, 130, 130, 134, 134, 160, 160, 165, 165, 172, 172, 182, 182, 186, 186, 187, 187, 188, 188, 200, 200, 224, 224, 227, 227, 231, 231, 246, 246, 254, 254, 267, 267, 285, 285, 288, 288]}, "(0, 0, ζ)": {"ζ = 0": [0, 0, 0, 33, 35, 36, 39, 45, 50, 51, 53, 54, 54, 56, 58, 63, 63, 63, 63, 66, 67, 70, 72, 74, 76, 79, 80, 81, 86, 89, 95, 101, 104, 111, 116, 117, 133, 134, 142, 143, 147, 147, 153, 154, 160, 160, 165, 165, 167, 171, 185, 195, 203, 204, 209, 209, 216, 227, 227, 229, 229, 229, 235, 237, 237, 245, 268, 278, 285, 287, 290, 291], "ζ = 1/4*": [10, 10, 18, 27, 29, 40, 43, 44, 47, 50, 50, 53, 54, 55, 58, 61, 63, 63, 65, 66, 68, 70, 71, 72, 79, 79, 80, 82, 86, 88, 96, 103, 104, 110, 116, 117, 133, 134, 143, 143, 147, 147, 153, 154, 160, 160, 165, 165, 168, 170, 186, 193, 203, 204, 209, 212, 214, 223, 229, 229, 229, 232, 234, 237, 237, 242, 270, 277, 285, 287, 290, 291], "ζ = 1/2": [19, 19, 20, 20, 34, 34, 43, 43, 47, 47, 52, 52, 55, 55, 59, 59, 63, 63, 65, 65, 69, 69, 71, 71, 80, 80, 83, 83, 85, 85, 101, 101, 106, 106, 116, 116, 133, 133, 143, 143, 147, 147, 153, 153, 160, 160, 165, 165, 169, 169, 189, 189, 203, 203, 211, 211, 218, 218, 229, 229, 232, 232, 237, 237, 237, 237, 274, 274, 286, 286, 290, 290]}}, "density_of_states": {"bin_width_cm-1": 20, "percent_of_modes": [0, 2, 14, 15, 10, 7, 5, 2, 11, 6, 5, 6, 6, 2, 5]}, "mean_frequency_cm-1": 139, "mean_frequency_by_element_cm-1": {"Ba": 87, "Hg": 67, "S": 197}, "debye_temperature_of_the_mean_frequency_K": 266, "widest_gap_cm-1": 0, "zero_point_energy_meV_per_atom": 25.8, "vibrational_free_energy_meV_per_atom": {"50 K": 25, "100 K": 19, "200 K": -6, "298 K": -42, "600 K": -196, "1000 K": -460}, "vibrational_entropy_J_per_K_mol_atoms": {"50 K": 6.5, "100 K": 16.3, "200 K": 30.5, "298 K": 39.8, "600 K": 56.8, "1000 K": 69.4}, "isochoric_heat_capacity_J_per_K_mol_atoms": {"50 K": 10.4, "100 K": 17.7, "200 K": 22.5, "298 K": 23.8, "600 K": 24.6, "1000 K": 24.8}, "isochoric_specific_heat_at_298_K_J_per_g_K": 0.25, "mean_on_site_force_constant_N_per_m": {"Ba": 69, "Hg": 78, "S": 80}, "rms_displacement_along_one_axis_at_298_K_Å": {"Ba": 0.103, "Hg": 0.116, "S": 0.106}, "rms_displacement_along_one_axis_at_0_K_Å": {"Ba": 0.04, "Hg": 0.039, "S": 0.056}, "rms_displacement_by_axis_at_298_K_Å": {"Ba": {"a": 0.105, "b": 0.097, "c": 0.106}, "Hg": {"a": 0.113, "b": 0.119, "c": 0.117}, "S": {"a": 0.105, "b": 0.104, "c": 0.109}}}, "ground_state": {"method": "r²SCAN+rVV10", "program": "dft", "energy_above_hull_meV_per_atom": 0, "magnetic_order": "none"}, "notes_on_the_results": {"notes": ["The zone's boundary is listed only where a wave doubles the cell. The softest mode there has 45% of its kinetic energy on Ba, 40% on Hg and 15% on S, and moves the atoms mostly along b.", "The spectrum has no gap wider than 6 cm⁻¹."]}, "run_times": {"this_property": ["r²SCAN+rVV10 single point, 98 runs: from 12 s (24 atoms, 48 k-points) to 55 s (48 atoms, 24 k-points) on 16 vCPUs (AMD EPYC), summing to 61 min.", "r²SCAN DFPT permittivity and Born charges with their ground state (24 atoms, 30 k-points, further k-points of its own for the field's response): 90 s on 16 vCPUs (AMD EPYC).", "phonopy, phonon spectrum and thermal properties from given force constants (24 atoms): 4 s on 4 vCPUs (AMD EPYC).", "phonopy, phonon density of states from given force constants (24 atoms): 3 s on 4 vCPUs (AMD EPYC).", "phonopy, phonon dispersion from given force constants (24 atoms): 2 s on 4 vCPUs (AMD EPYC).", "Together these used 17 vCPU-hours."]}}